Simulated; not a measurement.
{"formula": "Tl3CeAc2Se6", "space_group": "C2/m", "property": "magnetic ground state among collinear orders", "method": {"name": "r²SCAN+rVV10", "program": "dft", "known_error": "On compounds of Ce, Yb and the actinides in our tests, it told rightly whether a magnet has a net moment or is an antiferromagnet in 29 of 41, and gave moments to 30 of 43 that have no magnetic order."}, "notes": ["The moments are spins alone, and a site's is that within a sphere whose radius is about 0.4 of its atom's shortest bond.", "r²SCAN leaves the 4f electron of trivalent Ce at the Fermi level, which can make an insulator a metal. A partly filled 4f shell has several states in r²SCAN, and a calculation can end in one that is up to 0.1 eV per atom above the lowest.", "The ground state leaves out spin–orbit coupling, which may narrow its gap.", "The moment on Ce is the spin alone, without the orbital moment, which opposes the spin and is usually larger."], "caution": "Some of these results are doubtful; see the notes after them.", "values": {"magnetic_order": "ferromagnetic", "kind_of_order_is_decided_in_this_method": false, "net_moment_μB_per_formula_unit": 1.0, "magnetisation_T": 0.03, "site_moments_μB": {"Ce": 1.02}, "list_of_orders": [{"order": "parallel spins", "energy_meV_per_magnetic_atom": 0}, {"order": "spins opposed in 2/3 of the Ce–Ce pairs at 7.75 Å and none at 8.02 Å", "energy_meV_per_magnetic_atom": 0.0}, {"order": "spins opposed in 2/3 of the Ce–Ce pairs at 7.75 Å and all at 8.02 Å", "energy_meV_per_magnetic_atom": 0.1}, {"order": "spins opposed in none of the Ce–Ce pairs at 7.75 Å and all at 8.02 Å", "energy_meV_per_magnetic_atom": 0.1}]}, "structure": {"cell": {"a": 7.75, "b": 13.415, "c": 8.015, "beta": 108.79}, "sites": [["Tl", "2a", 0, 0, 0], ["Tl", "4g", 0, 0.3325, 0], ["Ce", "2d", 0, 0.5, 0.5], ["Ac", "4h", 0, 0.1666, 0.5], ["Se", "4i", 0.2506, 0, 0.7204], ["Se", "8j", 0.234, 0.3387, 0.7178]], "relaxed_in": "r²SCAN+rVV10", "starting_structure": "a calculated one from the Alexandria database"}, "ground_state": {"method": "r²SCAN+rVV10", "program": "dft", "energy_above_hull_meV_per_atom": 23}, "notes_on_the_results": {"notes": ["By their coarse meshes of k-points, the list's energies can be several meV off.", "The magnetic order is undecided, since the lowest states are too close to rank with confidence. One of them has opposed spins and no net moment, and the values are for another. The spins lie 7.7 Å or more apart and hardly couple, so they would be paramagnetic at all but the lowest temperatures.", "This is the lowest state found from seven collinear starts. The list's distances and energies, per Ce, are from rougher runs with fewer k-points, on the structure relaxed from parallel spins. With the two compared states relaxed and with the full k-points, the best other state lies 0.2 meV per Ce higher. The list leaves out the state without moments, which lies at +740.", "Its bands and formation energy have no values with spin–orbit coupling, since the further runs for that didn't find the crystal's magnetic state again.", "The sizes of their spin moments in μB with the coupling, and in brackets without it, are: Ce 1.01 (1.02), net 0.99 (1.00) per formula unit.", "Beside the open 4f shell of trivalent Ce, the gap in r²SCAN+rVV10 usually opens at the 4f levels, and one of this size was typically a third of HSE06's in our tests."]}}